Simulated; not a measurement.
{"material": "Si₀.₀₉₃₇₅Ge₀.₉₀₆₂₅/Si on Si₀.₄₆₈₇₅Ge₀.₅₃₁₂₅(110)", "family": "junctions of silicon, germanium and tin", "design": {"substrate": "Si0.46875Ge0.53125", "face": "110", "first": "Si0.09375Ge0.90625", "second": "Si"}, "junction": "Si₀.₀₉₃₇₅Ge₀.₉₀₆₂₅/Si on Si₀.₄₆₈₇₅Ge₀.₅₃₁₂₅(110)", "substrate": "Si0.46875Ge0.53125", "face": "110", "method": "VASP. Each layer is strained to the substrate's lattice and relaxed in r²SCAN+rVV10. Its band edges are HSE06's, plus the shift that spin–orbit coupling gives the valence edge in r²SCAN. A superlattice of the two, relaxed in r²SCAN, lines them up. An alloy's conduction edge is the centre of its lowest unfolded valley. Its valence edge comes from the centre of its cell's three top levels, split again by the standard three-band formula, with its parents' calculated splitting under this strain and the cell's own strength of spin–orbit coupling.", "check_against_measurements": {"summary": "Against 19 measured junctions on (001), the barrier for holes missed by 0.10 eV on average, which passed narrowly. Most were measured by only one laboratory each, 17 have pure silicon as one side, and only three differ in tin, by up to 10%. The four barriers for electrons all join silicon to alloys with at most 35% germanium, so those in germanium-rich or tin alloys are unchecked, as are junctions of germanium with its tin alloys, the (110) face and the gaps.", "properties": {"barrier for holes": {"bar": "met", "least_change_taken_as_resolved": "0.2 eV"}, "barrier for electrons": {"bar": "missed, with only four measured junctions against the six needed, though those were 0.05 eV off on average", "least_change_taken_as_resolved": "0.2 eV"}}}, "limits": "The atoms are at rest and the interfaces abrupt. Each layer is taken as coherent and uniform, whether or not it could be grown so. This method's gaps are mostly too small, by up to about 0.3 eV in cubic III–V compounds, 0.5 in cubic II–VI ones and 0.9 in ZnO, so it can close a narrow gap that is really open. Against the centre of the top levels in cells of 256 atoms, in r²SCAN without spin–orbit coupling, an alloy's valence edge was mostly within 0.04 eV, but up to 0.12 too low in alloys of very unlike anions, whose highest, partly localised level lay up to 0.18 above it. The small cell also mixes the valleys, so the conduction edge can lie 0.3 eV above the cell's lowest level, and is then uncertain by about 0.1.", "definition": "A barrier is the step in energy that a carrier meets in passing from the first layer into the second, as the mean of the superlattice's two interfaces. For electrons it is the second layer's conduction edge less the first's, and for holes the first layer's valence edge less the second's.", "barriers_eV": {"HSE06": {"electrons": -0.44, "holes": 0.628}, "HSE06 with spin–orbit coupling": {"electrons": -0.44, "holes": 0.706}}, "alignment_as_calculated": "of type II, with electrons in the second layer and holes in the first, whose edges lie 0.26 eV apart", "first_layer": {"material": "Si0.09375Ge0.90625", "cell": "one special quasirandom structure of 32 atoms", "unstrained_a_by_Vegards_law_A": 5.63, "mean_strain_in_plane_percent": -1.46, "strain_along_growth_axis_percent": 0.63, "mean_tensile_stress_in_plane_GPa": -2.7, "mean_bond_lengths_A": {"Ge–Ge": 2.427, "Si–Ge": 2.389, "Si–Si": 2.361}, "band_gap_eV": {"HSE06": 0.779, "HSE06 with spin–orbit coupling": 0.699}, "HSE06_valleys_above_conduction_edge_eV": {"L": [0.28, 0.26, 0.0, 0.0], "Δ": [0.18, 0.18, 0.03], "X": [0.32, 0.34, 0.1], "Γ": [0.54]}, "splitting_of_top_two_valence_bands_from_its_parents_under_this_strain_eV": 0.098, "small_cells_own_highest_level_above_the_valence_edge_eV": -0.007, "structure_before_relaxing": {"cell_A": [[7.846, 0.0, 0.0], [0.0, 11.096, 0.0], [0.0, 0.0, 8.032]], "symbols": ["Si", "Si", "Ge", "Ge", "Ge", "Ge", "Si", "Ge", "Ge", "Ge", "Ge", "Ge", "Ge", "Ge", "Ge", "Ge", "Ge", "Ge", "Ge", "Ge", "Ge", "Ge", "Ge", "Ge", "Ge", "Ge", "Ge", "Ge", "Ge", "Ge", "Ge", "Ge"], "positions_A": [[0.0, 0.0, 1.004], [0.0, 1.387, 3.012], [1.962, 2.774, 3.012], [1.962, 4.161, 1.004], [0.0, 0.0, 5.02], [0.0, 1.387, 7.028], [1.962, 2.774, 7.028], [1.962, 4.161, 5.02], [0.0, 5.548, 1.004], [0.0, 6.935, 3.012], [1.962, 8.322, 3.012], [1.962, 9.709, 1.004], [0.0, 5.548, 5.02], [0.0, 6.935, 7.028], [1.962, 8.322, 7.028], [1.962, 9.709, 5.02], [3.923, 0.0, 1.004], [3.923, 1.387, 3.012], [5.885, 2.774, 3.012], [5.885, 4.161, 1.004], [3.923, 0.0, 5.02], [3.923, 1.387, 7.028], [5.885, 2.774, 7.028], [5.885, 4.161, 5.02], [3.923, 5.548, 1.004], [3.923, 6.935, 3.012], [5.885, 8.322, 3.012], [5.885, 9.709, 1.004], [3.923, 5.548, 5.02], [3.923, 6.935, 7.028], [5.885, 8.322, 7.028], [5.885, 9.709, 5.02]]}, "structure_after_relaxing": {"cell_A": [[7.846, 0.0, 0.0], [0.0, 11.096, 0.0], [0.0, 0.0, 8.012]], "symbols": ["Si", "Si", "Ge", "Ge", "Ge", "Ge", "Si", "Ge", "Ge", "Ge", "Ge", "Ge", "Ge", "Ge", "Ge", "Ge", "Ge", "Ge", "Ge", "Ge", "Ge", "Ge", "Ge", "Ge", "Ge", "Ge", "Ge", "Ge", "Ge", "Ge", "Ge", "Ge"], "positions_A": [[0.004, 0.034, 1.024], [0.002, 1.359, 2.978], [1.931, 2.755, 3.0], [1.958, 4.124, 0.977], [0.004, 0.038, 4.984], [0.027, 1.377, 7.039], [1.955, 2.774, 7.014], [1.953, 4.117, 5.031], [0.005, 5.55, 0.997], [0.004, 6.921, 3.004], [1.958, 8.336, 3.001], [1.931, 9.73, 1.006], [0.005, 5.549, 5.011], [-0.001, 6.928, 7.01], [1.953, 8.343, 7.015], [1.956, 9.708, 5.004], [3.919, 0.014, 0.998], [3.922, 1.38, 3.004], [5.916, 2.753, 2.999], [5.888, 4.147, 1.005], [3.919, 0.015, 5.011], [3.896, 1.402, 7.011], [5.89, 2.775, 7.014], [5.893, 4.14, 5.003], [3.918, 5.544, 1.001], [3.919, 6.925, 3.001], [5.888, 8.335, 3.001], [5.915, 9.736, 1.003], [3.918, 5.542, 5.008], [3.923, 6.935, 7.014], [5.893, 8.345, 7.015], [5.89, 9.715, 5.007]]}}, "second_layer": {"material": "Si", "cell": "four atoms", "unstrained_a_by_Vegards_law_A": 5.432, "mean_strain_in_plane_percent": 2.14, "strain_along_growth_axis_percent": -0.97, "mean_tensile_stress_in_plane_GPa": 4.6, "mean_bond_lengths_A": {"Si–Si": 2.378}, "band_gap_eV": {"HSE06": 0.967, "HSE06 with spin–orbit coupling": 0.965}, "HSE06_valleys_above_conduction_edge_eV": {"Δ": [0.0, 0.0, 0.07], "X": [0.16, 0.16, 0.06], "L": [0.79, 0.79, 1.09, 1.09], "Γ": [1.95]}, "r2SCAN_splitting_of_top_two_valence_bands_eV": 0.258, "structure_before_relaxing": {"cell_A": [[3.923, 0.0, 0.0], [0.0, 5.548, 0.0], [0.0, 0.0, 3.793]], "symbols": ["Si", "Si", "Si", "Si"], "positions_A": [[0.0, 0.0, 0.948], [0.0, 1.387, 2.844], [1.962, 2.774, 2.844], [1.962, 4.161, 0.948]]}, "structure_after_relaxing": {"cell_A": [[3.923, 0.0, 0.0], [0.0, 5.548, 0.0], [0.0, 0.0, 3.804]], "symbols": ["Si", "Si", "Si", "Si"], "positions_A": [[0.0, -0.01, 0.951], [-0.0, 1.397, 2.853], [1.962, 2.764, 2.853], [1.962, 4.171, 0.951]]}}, "superlattice_before_relaxing": {"cell_A": [[7.846, 0.0, 0.0], [0.0, 11.096, 0.0], [0.0, 0.0, 31.239]], "symbols": ["Si", "Si", "Ge", "Ge", "Ge", "Ge", "Si", "Ge", "Ge", "Ge", "Ge", "Ge", "Ge", "Ge", "Ge", "Ge", "Ge", "Ge", "Ge", "Ge", "Ge", "Ge", "Ge", "Ge", "Ge", "Ge", "Ge", "Ge", "Ge", "Ge", "Ge", "Ge", "Si", "Si", "Ge", "Ge", "Ge", "Ge", "Si", "Ge", "Ge", "Ge", "Ge", "Ge", "Ge", "Ge", "Ge", "Ge", "Ge", "Ge", "Ge", "Ge", "Ge", "Ge", "Ge", "Ge", "Ge", "Ge", "Ge", "Ge", "Ge", "Ge", "Ge", "Ge", "Si", "Si", "Si", "Si", "Si", "Si", "Si", "Si", "Si", "Si", "Si", "Si", "Si", "Si", "Si", "Si", "Si", "Si", "Si", "Si", "Si", "Si", "Si", "Si", "Si", "Si", "Si", "Si", "Si", "Si", "Si", "Si", "Si", "Si", "Si", "Si", "Si", "Si", "Si", "Si", "Si", "Si", "Si", "Si", "Si", "Si", "Si", "Si", "Si", "Si", "Si", "Si", "Si", "Si", "Si", "Si", "Si", "Si", "Si", "Si", "Si", "Si", "Si", "Si"], "positions_A": [[0.004, 0.034, 1.024], [0.002, 1.359, 2.978], [1.931, 2.755, 3.0], [1.958, 4.124, 0.977], [0.004, 0.038, 4.984], [0.027, 1.377, 7.039], [1.955, 2.774, 7.014], [1.953, 4.117, 5.031], [0.005, 5.55, 0.997], [0.004, 6.921, 3.004], [1.958, 8.336, 3.001], [1.931, 9.73, 1.006], [0.005, 5.549, 5.011], [7.846, 6.928, 7.01], [1.953, 8.343, 7.015], [1.956, 9.708, 5.004], [3.919, 0.014, 0.998], [3.922, 1.38, 3.004], [5.916, 2.753, 2.999], [5.888, 4.147, 1.005], [3.919, 0.015, 5.011], [3.896, 1.402, 7.011], [5.89, 2.775, 7.014], [5.893, 4.14, 5.003], [3.918, 5.544, 1.001], [3.919, 6.925, 3.001], [5.888, 8.335, 3.001], [5.915, 9.736, 1.003], [3.918, 5.542, 5.008], [3.923, 6.935, 7.014], [5.893, 8.345, 7.015], [5.89, 9.715, 5.007], [0.004, 0.034, 9.036], [0.002, 1.359, 10.99], [1.931, 2.755, 11.011], [1.958, 4.124, 8.989], [0.004, 0.038, 12.996], [0.027, 1.377, 15.05], [1.955, 2.774, 15.026], [1.953, 4.117, 13.043], [0.005, 5.55, 9.009], [0.004, 6.921, 11.016], [1.958, 8.336, 11.013], [1.931, 9.73, 9.018], [0.005, 5.549, 13.023], [7.846, 6.928, 15.022], [1.953, 8.343, 15.027], [1.956, 9.708, 13.016], [3.919, 0.014, 9.01], [3.922, 1.38, 11.016], [5.916, 2.753, 11.011], [5.888, 4.147, 9.017], [3.919, 0.015, 13.023], [3.896, 1.402, 15.023], [5.89, 2.775, 15.026], [5.893, 4.14, 13.015], [3.918, 5.544, 9.013], [3.919, 6.925, 11.013], [5.888, 8.335, 11.013], [5.915, 9.736, 9.015], [3.918, 5.542, 13.02], [3.923, 6.935, 15.026], [5.893, 8.345, 15.027], [5.89, 9.715, 13.019], [0.0, 11.086, 16.975], [0.0, 1.397, 18.877], [1.962, 2.764, 18.877], [1.962, 4.171, 16.975], [0.0, 11.086, 20.779], [0.0, 1.397, 22.68], [1.962, 2.764, 22.68], [1.962, 4.171, 20.779], [0.0, 11.086, 24.582], [0.0, 1.397, 26.484], [1.962, 2.764, 26.484], [1.962, 4.171, 24.582], [0.0, 11.086, 28.386], [0.0, 1.397, 30.288], [1.962, 2.764, 30.288], [1.962, 4.171, 28.386], [0.0, 5.538, 16.975], [0.0, 6.945, 18.877], [1.962, 8.312, 18.877], [1.962, 9.719, 16.975], [0.0, 5.538, 20.779], [0.0, 6.945, 22.68], [1.962, 8.312, 22.68], [1.962, 9.719, 20.779], [0.0, 5.538, 24.582], [0.0, 6.945, 26.484], [1.962, 8.312, 26.484], [1.962, 9.719, 24.582], [0.0, 5.538, 28.386], [0.0, 6.945, 30.288], [1.962, 8.312, 30.288], [1.962, 9.719, 28.386], [3.923, 11.086, 16.975], [3.923, 1.397, 18.877], [5.885, 2.764, 18.877], [5.885, 4.171, 16.975], [3.923, 11.086, 20.779], [3.923, 1.397, 22.68], [5.885, 2.764, 22.68], [5.885, 4.171, 20.779], [3.923, 11.086, 24.582], [3.923, 1.397, 26.484], [5.885, 2.764, 26.484], [5.885, 4.171, 24.582], [3.923, 11.086, 28.386], [3.923, 1.397, 30.288], [5.885, 2.764, 30.288], [5.885, 4.171, 28.386], [3.923, 5.538, 16.975], [3.923, 6.945, 18.877], [5.885, 8.312, 18.877], [5.885, 9.719, 16.975], [3.923, 5.538, 20.779], [3.923, 6.945, 22.68], [5.885, 8.312, 22.68], [5.885, 9.719, 20.779], [3.923, 5.538, 24.582], [3.923, 6.945, 26.484], [5.885, 8.312, 26.484], [5.885, 9.719, 24.582], [3.923, 5.538, 28.386], [3.923, 6.945, 30.288], [5.885, 8.312, 30.288], [5.885, 9.719, 28.386]]}, "superlattice_after_relaxing": {"cell_A": [[7.846, 0.0, 0.0], [0.0, 11.096, 0.0], [0.0, 0.0, 31.239]], "symbols": ["Si", "Si", "Ge", "Ge", "Ge", "Ge", "Si", "Ge", "Ge", "Ge", "Ge", "Ge", "Ge", "Ge", "Ge", "Ge", "Ge", "Ge", "Ge", "Ge", "Ge", "Ge", "Ge", "Ge", "Ge", "Ge", "Ge", "Ge", "Ge", "Ge", "Ge", "Ge", "Si", "Si", "Ge", "Ge", "Ge", "Ge", "Si", "Ge", "Ge", "Ge", "Ge", "Ge", "Ge", "Ge", "Ge", "Ge", "Ge", "Ge", "Ge", "Ge", "Ge", "Ge", "Ge", "Ge", "Ge", "Ge", "Ge", "Ge", "Ge", "Ge", "Ge", "Ge", "Si", "Si", "Si", "Si", "Si", "Si", "Si", "Si", "Si", "Si", "Si", "Si", "Si", "Si", "Si", "Si", "Si", "Si", "Si", "Si", "Si", "Si", "Si", "Si", "Si", "Si", "Si", "Si", "Si", "Si", "Si", "Si", "Si", "Si", "Si", "Si", "Si", "Si", "Si", "Si", "Si", "Si", "Si", "Si", "Si", "Si", "Si", "Si", "Si", "Si", "Si", "Si", "Si", "Si", "Si", "Si", "Si", "Si", "Si", "Si", "Si", "Si", "Si", "Si"], "positions_A": [[-0.0, 0.042, 1.001], [0.001, 1.356, 2.967], [1.93, 2.76, 2.994], [1.957, 4.133, 0.973], [0.005, 0.042, 4.977], [0.027, 1.378, 7.034], [1.955, 2.775, 7.017], [1.953, 4.114, 5.031], [-0.0, 5.572, 0.959], [0.003, 6.918, 2.99], [1.958, 8.342, 2.982], [1.929, 9.716, 0.965], [0.006, 5.551, 5.004], [7.845, 6.927, 7.007], [1.953, 8.345, 7.01], [1.955, 9.707, 4.993], [3.924, 0.021, 0.961], [3.922, 1.375, 2.985], [5.917, 2.759, 2.981], [5.889, 4.132, 0.964], [3.918, 0.019, 5.002], [3.896, 1.402, 7.009], [5.891, 2.777, 7.01], [5.893, 4.139, 4.993], [3.923, 5.563, 0.97], [3.92, 6.923, 2.99], [5.888, 8.341, 2.993], [5.917, 9.713, 0.97], [3.917, 5.542, 5.001], [3.924, 6.934, 7.01], [5.893, 8.347, 7.012], [5.89, 9.717, 5.001], [0.004, 0.035, 9.031], [0.002, 1.356, 10.985], [1.929, 2.755, 11.017], [1.958, 4.124, 8.993], [0.004, 0.044, 12.994], [0.027, 1.387, 15.045], [1.961, 2.796, 15.056], [1.954, 4.114, 13.052], [0.005, 5.552, 9.013], [0.005, 6.921, 11.026], [1.958, 8.34, 11.02], [1.93, 9.729, 9.019], [0.005, 5.555, 13.041], [7.845, 6.911, 15.064], [1.96, 8.346, 15.059], [1.955, 9.703, 13.032], [3.919, 0.016, 9.012], [3.922, 1.378, 11.025], [5.917, 2.753, 11.017], [5.888, 4.146, 9.018], [3.919, 0.02, 13.042], [3.895, 1.388, 15.065], [5.885, 2.797, 15.062], [5.892, 4.136, 13.026], [3.918, 5.547, 9.014], [3.919, 6.927, 11.016], [5.888, 8.339, 11.019], [5.916, 9.736, 9.016], [3.918, 5.543, 13.023], [3.924, 6.909, 15.048], [5.886, 8.348, 15.056], [5.891, 9.71, 13.034], [0.004, 11.077, 16.997], [0.0, 1.4, 18.884], [1.962, 2.758, 18.88], [1.962, 4.164, 16.98], [-0.001, 11.084, 20.782], [-0.0, 1.395, 22.684], [1.961, 2.763, 22.678], [1.961, 4.172, 20.777], [0.0, 11.087, 24.589], [-0.0, 1.399, 26.492], [1.962, 2.765, 26.482], [1.961, 4.17, 24.579], [0.0, 11.079, 28.391], [-0.0, 1.389, 30.294], [1.957, 2.742, 30.259], [1.96, 4.174, 28.381], [0.004, 5.517, 17.01], [0.002, 6.947, 18.886], [1.961, 8.307, 18.89], [1.962, 9.733, 17.013], [-0.001, 5.538, 20.784], [0.0, 6.945, 22.682], [1.961, 8.311, 22.684], [1.961, 9.718, 20.785], [0.0, 5.536, 24.58], [0.0, 6.944, 26.478], [1.962, 8.309, 26.48], [1.962, 9.719, 24.583], [0.0, 5.533, 28.373], [0.0, 6.962, 30.248], [1.955, 8.308, 30.258], [1.962, 9.723, 28.373], [3.918, 11.079, 17.01], [3.923, 1.401, 18.892], [5.884, 2.759, 18.89], [5.884, 4.187, 17.013], [3.923, 11.083, 20.785], [3.923, 1.396, 22.682], [5.885, 2.762, 22.683], [5.885, 4.171, 20.785], [3.923, 11.086, 24.581], [3.923, 1.398, 26.479], [5.884, 2.765, 26.482], [5.885, 4.17, 24.581], [3.923, 11.081, 28.373], [3.923, 1.411, 30.25], [5.889, 2.742, 30.254], [5.886, 4.174, 28.379], [3.919, 5.52, 17.003], [3.921, 6.947, 18.884], [5.885, 8.308, 18.881], [5.883, 9.741, 17.004], [3.923, 5.538, 20.783], [3.923, 6.945, 22.683], [5.885, 8.311, 22.683], [5.885, 9.716, 20.782], [3.923, 5.536, 24.582], [3.923, 6.942, 26.483], [5.884, 8.309, 26.48], [5.884, 9.719, 24.582], [3.923, 5.537, 28.386], [3.923, 6.97, 30.267], [5.891, 8.308, 30.26], [5.884, 9.722, 28.374]]}, "run_times": ["r²SCAN+rVV10 relaxation of a strained layer in VASP, 2 runs (4 to 32 atoms): 90 to 2,253 s each on 16 vCPUs (AMD EPYC, Intel Xeon).", "r²SCAN and HSE06 levels of a strained layer in VASP, 2 runs (4 to 32 atoms): 30 to 2,466 s each on 16 vCPUs (AMD EPYC, Intel Xeon).", "r²SCAN levels of a strained layer, without and with spin–orbit coupling, in VASP, 2 runs (4 to 32 atoms): 27 to 1,038 s each on 16 vCPUs (AMD EPYC).", "r²SCAN relaxation of the superlattice in VASP (128 atoms): 1,485 s on 60 vCPUs (Intel Xeon)."]}